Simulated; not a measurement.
{"fragment": "(CH3)2NNH2", "formula": "C2H8N2", "face": "W(110)", "about": "Part of a network of reactions for the thermal atomic layer deposition of W on itself. The slab was cut from the crystal at rev-vdW-DF2's lattice (a = 3.172 Å), and is 6.7 Å thick, with its lowest 50% of atoms held. In rev-vdW-DF2's tests of this slab with Cl, CO and an adatom, a finer k-mesh than the energies' moved an energy of adsorption by up to 0.04 eV (2.1%), a wider cell (where the site was the same) by 0.010 eV (0.5%), and more held layers by 0.02 eV (0.8%), where the percentages are of those energies' mean size.", "method": "Plane-wave PAW DFT. rev-vdW-DF2 made the structures and vibrations, from starts that learned potentials proposed, and r²SCAN+rVV10, optB88-vdW and RPBE are single points on those structures. optB88-vdW is close kin to rev-vdW-DF2, so their agreement shows little, and RPBE has no dispersion, so it binds large fragments too weakly. A star marks what is adsorbed. Each fragment is alone in its cell on a clean face, where a film that grows is crowded and rough. Energies are electronic, with no zero-point energy unless they say so. The slab is W64, with its lowest 32 atoms held, in a cell of 1.14 nm² by 25 Å, with a dipole correction. Its k-mesh is 3×3 for structures and 3×3 for energies, which are extrapolated from a Gaussian smearing of 0.2 eV. Each energy had a search for lower electronic states. rev-vdW-DF2's also tested for a magnet, and the other methods have spin only where it found one. Free molecules and solids were relaxed in rev-vdW-DF2 too, in cells and meshes of their own, and each method has one cutoff for them and the slab. Atoms count as bonded within 1.22 times the sum of their covalent radii plus 0.1 Å, and hollows of different stacking aren't told apart. Wavenumbers are with the slab held still, so by the reduced mass the stretch of a bond to one of its atoms is too low, by up to about half where that atom is much the lighter.", "search": "The learned potential PET-MAD relaxed 112 starts, which were made by docking it at random sites. It then tried 64 changes to the lowest. Another learned potential relaxed 144 more starts. DFT relaxed 3 of the proposed structures.", "known_errors": ["Against 9 binding energies of H, O and small molecules on Ru, Rh and Ir, derived from measurements, the mean absolute error was 0.33 eV (29% of the mean size) in rev-vdW-DF2, 0.49 (43%) in r²SCAN+rVV10, 0.33 (29%) in optB88-vdW and 0.29 (25%) in RPBE. In rev-vdW-DF2, all of them were too strong. RPBE's error is mostly that of NH₃ and two alkanes, which it binds too weakly or not at all. In rev-vdW-DF2, 7 differences between them of over 0.2 eV (0.61 on average) were 25% off, and 100% had the right sign. So rev-vdW-DF2 missed our pass mark (0.2 eV and 25%, with differences under 50% off and 85% right in sign). Trends between faces are barely tested. No measured case had a halogen, a precursor or a large ligand, or was on Mo or a compound.", "A random 75 early fragments were searched again, about three times as hard and from another seed. In rev-vdW-DF2 that found a state over 0.1 eV lower (3% of a mean formation energy) in 6 of them, by at most 0.8 eV. The larger ones among them had had about 50 to 65 starts on PET-MAD, where later ones have 112."], "adsorption_energy_eV": {"reaction": "(CH3)2NNH2(g) → (CH3)2NNH2*", "rev-vdW-DF2": -1.88, "r²SCAN+rVV10": -2.13, "optB88-vdW": -1.88, "RPBE": -0.72, "range": "1.41 eV, 85% of their mean size (0.25 eV without RPBE)", "signs": "agree"}, "formation_energy_eV": {"reaction": "2 CH4(g) + 2 NH3(g) → (CH3)2NNH2* + 3 H2(g)", "rev-vdW-DF2": 1.51, "r²SCAN+rVV10": 1.62, "optB88-vdW": 1.5, "RPBE": 3.19, "range": "1.69 eV, 86% of their mean size (0.12 eV without RPBE)", "signs": "agree"}, "desorption": {"about": "Whole, by detailed balance with an ideal gas, assuming that every collision sticks with no barrier, on 15 sites a nm². It may react sooner. The adsorbate's atoms vibrate harmonically on a rigid slab, with imaginary modes and those under 50 cm⁻¹ raised to that, which understates the entropy of what is loosely bound.", "°C": [200, 300, 400], "rev-vdW-DF2_zero_point_change_on_adsorbing_eV": 0.06, "free_energy_of_adsorption_at_10_Pa_eV": {"rev-vdW-DF2": [-0.49, -0.21, 0.06], "r²SCAN+rVV10": [-0.74, -0.46, -0.19], "optB88-vdW": [-0.49, -0.21, 0.06], "RPBE": [0.67, 0.95, 1.22]}, "log10_rate_constant_per_s": {"rev-vdW-DF2": [-1.2, 2.1, 4.4], "r²SCAN+rVV10": [-3.8, -0.1, 2.5], "optB88-vdW": [-1.2, 2.1, 4.4], "RPBE": [11.2, 12.3, 13.1], "range": [15.0, 12.4, 10.6], "range_without_RPBE": [2.6, 2.2, 1.9]}}, "in_rev-vdW-DF2": {"bonded": "N to 1 W (×2)", "bonds_to_the_slab_Å": {"N5–W(s)": [2.39], "N10–W(s)": [2.27]}, "own_bonds_Å": {"C1–N5": 1.48, "N5–C6": 1.49, "N5–N10": 1.49}, "bader_charge_e": 0.04, "bader_charges_e": {"C1": 0.27, "N5": -0.69, "C6": 0.27, "N10": -0.76}, "work_function_eV": {"clean": 5.02, "with_it": 3.61}, "d_band_centre_of_the_bonded_atoms_when_clean_eV": 0.0, "largest_move_of_a_slab_atom_Å": 0.09, "wavenumbers_cm-1": "59 101 106 197 213 285 307 361 401 429 507 537 753 896 966 1059 1068 1082 1161 1183 1273 1364 1386 1405 1413 1429 1443 1537 2855 2897 2922 2980 3036 3044 3245 3332", "poses_and_their_eV_above_it_on_the_structures_mesh": [["N to 1 W (×2)", 0.0], ["N to 1 W (×2)", 0.36], ["N to 1 W", 0.48]], "structure_Å": "C1 0.00 0.00 3.04; H2 0.37 0.04 4.08; H3 -1.07 -0.26 3.03; H4 0.56 -0.77 2.48; N5 0.17 1.31 2.38; C6 -0.44 2.36 3.24; H7 -0.26 3.35 2.79; H8 -1.52 2.18 3.28; H9 0.00 2.32 4.26; N10 1.63 1.57 2.25; H11 2.15 0.95 2.90; H12 1.81 2.54 2.52; W(s) -0.51 1.40 0.09; W(s) 2.28 1.37 0.08"}, "run_times": ["a search for a fragment's poses with the learned potential PET-MAD (76 atoms): 262 s on 16 vCPUs (AMD EPYC).", "relaxations with a learned potential, and not DFT (76 atoms): 20 s on one shared H100.", "rev-vdW-DF2 relaxation of a slab, 4 runs (64 to 76 atoms): 78 to 344 s each on 16 vCPUs (AMD EPYC, Intel Xeon).", "rev-vdW-DF2 single point on a slab, with a search for lower electronic states, 3 runs (64 to 76 atoms): 122 to 322 s each on 16 vCPUs (AMD EPYC, Intel Xeon).", "r²SCAN+rVV10 single point on a slab, with a search for lower electronic states, 2 runs (64 to 76 atoms): 151 to 310 s each on 16 vCPUs (AMD EPYC, Intel Xeon).", "optB88-vdW single point on a slab, with a search for lower electronic states, 2 runs (64 to 76 atoms): 45 to 116 s each on 16 vCPUs (AMD EPYC).", "RPBE single point on a slab, with a search for lower electronic states, 2 runs (64 to 76 atoms): 29 to 48 s each on 16 vCPUs (AMD EPYC).", "rev-vdW-DF2 force constants of an adsorbate by finite differences in the DFT code, 2 runs (76 atoms): 1,912 to 2,301 s each on 16 vCPUs (Intel Xeon)."]}